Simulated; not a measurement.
{"formula": "Ca11Al14O32", "space_group": "C2", "property": "point defect", "of": {"defect": "La on Ca's site", "site": ["Ca", "4c", 0.1338, 0.3558, 0.3882]}, "method": {"name": "HSE06 supercell at one k-point, with the atoms held where r²SCAN left them after a search in PBEsol, and corrected for its size", "program": "VASP 6.6.1, with our DFT code for the band gap and the permittivities, and pydefect 0.10.1 for the correction", "known_error": "Twenty donors' levels were 0.13 eV from measured ones on average, but the eight deeper than 0.1 eV were 0.3 off and the worst 1.2."}, "notes": ["Only the nearest neighbours are listed, so longer bonds may be left out.", "The remaining notes are on the crystal's structure and ground state.", "The gap in r²SCAN is typically 20 to 30% too narrow, by our tests."], "caution": "Some of these results are doubtful; see the notes after them.", "values": {"host_band_gap_eV": 4.9, "stable_charges": null, "transition_levels": [{"charges": "+1/0", "above_valence_band_eV": null, "below_conduction_band_eV": null}]}, "structure": {"cell": {"a": 16.972, "b": 11.986, "c": 11.945, "beta": 134.74}, "sites": [["Ca", "2a", 0, 0, 0], ["Ca", "2a", 0, 0.4742, 0], ["Ca", "2b", 0, 0.7275, 0.5], ["Ca", "4c", 0.1124, 0.8637, 0.8609], ["Ca", "4c", 0.1338, 0.3558, 0.3882], ["Ca", "4c", 0.2477, 0.1111, 0.6321], ["Ca", "4c", 0.2499, 0.6098, 0.8871], ["Al", "2a", 0, 0.7359, 0], ["Al", "2b", 0, 0.9886, 0.5], ["Al", "4c", 0.017, 0.5936, 0.2498], ["Al", "4c", 0.0176, 0.1269, 0.2868], ["Al", "4c", 0.1255, 0.3592, 0.8735], ["Al", "4c", 0.2263, 0.8772, 0.2124], ["Al", "4c", 0.2325, 0.8434, 0.7496], ["Al", "4c", 0.2492, 0.6098, 0.6251], ["O", "4c", 0.0325, 0.2602, 0.7382], ["O", "4c", 0.0434, 0.4652, 0.8492], ["O", "4c", 0.0556, 0.6449, 0.1548], ["O", "4c", 0.0622, 0.0582, 0.4525], ["O", "4c", 0.0644, 0.6787, 0.748], ["O", "4c", 0.0683, 0.0458, 0.8844], ["O", "4c", 0.0948, 0.8274, 0.034], ["O", "4c", 0.1008, 0.8968, 0.6555], ["O", "4c", 0.1475, 0.5534, 0.436], ["O", "4c", 0.1497, 0.1633, 0.3613], ["O", "4c", 0.1805, 0.4235, 0.2456], ["O", "4c", 0.1918, 0.0145, 0.2232], ["O", "4c", 0.1926, 0.7106, 0.6571], ["O", "4c", 0.2148, 0.4128, 0.8607], ["O", "4c", 0.2174, 0.3052, 0.0659], ["O", "4c", 0.2189, 0.2957, 0.6302]], "relaxed_in": "r²SCAN", "starting_structure": "a calculated one from the Materials Project"}, "ground_state": {"method": "r²SCAN", "program": "our DFT code", "energy_above_hull_meV_per_atom": 14, "magnetic_order": "none"}, "notes_on_the_results": {"notes": ["Charges from +1 to −1 were calculated, in a supercell of 57 atoms whose images lie 10.4 Å apart. There, at one mean-value k-point, away from Γ, VASP relaxed ten defect structures with PBEsol, and then, with r²SCAN, the best at each charge that the defect held. A relaxation stops, often at its first step in the second functional, once it is predicted to gain under 4 meV more in the first or 8 meV in the second, and that gain is counted. One that runs out of steps may have up to 50 meV left. The size correction (after Kumagai and Oba) uses a static permittivity of 5.8 to 6.3 by axis. Of three sites it is on the one that is lowest at a charge of +1, by 0.26 and 0.29 eV in PBEsol. Its other charges were started only there, and on another site its levels may differ. Of the seven sites that Ca has, only three were calculated.", "VASP then ran HSE06 on three of the defect's structures and on the perfect cell, with the atoms held. Those are the states that were stable in r²SCAN or might become so, and the hybrid hasn't tested any other charge. The valence-band top is the perfect cell's highest level, moved by r²SCAN's step from its k-point to the true top, and the gap of 4.9 eV is HSE06's by our DFT code.", "The study in r²SCAN has these doubts. At a charge of 0 the electron settles on La, whose empty 4f levels r²SCAN puts too low, so that charge's energy and levels aren't settled. The hybrid ran only on its structures, so a level beside a charge of 0 isn't settled here either.", "A carrier is widely spread in the hybrid. In so small a cell its exchange with itself and the size correction then make its level too deep, so that isn't settled.", "As the Fermi level rises through the gap, the defect's charge seems to go from +1 to 0. (+1/0) isn't settled, and came out 4.73 eV above the valence-band top and 0.17 eV below the conduction-band bottom. No negative state was found to be stable in the gap (but no starting structure put a second electron into the first one's distortion).", "Counting from the valence-band top, the study from r²SCAN's energies, in the same gap, has (+1/0) at 4.70 eV. That study's energy at a charge of 0 isn't plain r²SCAN's, whose self-interaction tends to spread a carrier. The trapped electron's energy is taken from its orbital, as calculated in the same structure without that carrier. Not all of that study's levels are settled.", "At a charge of +1, it has 6 O at 2.25 to 2.62 Å, where Ca had 6 O at 2.26 to 2.61 Å. At a charge of 0, with one unpaired electron, it has 6 O at 2.27 to 2.60 Å, where Ca had 6 O at 2.26 to 2.61 Å.", "At a charge of 0 a carrier has a wide orbital, which in so small a cell gains up to 0.15 eV too much by exchange with itself, so it may be bound that much less.", "Where La has a partly filled d or f shell, its levels are less sure, since its structures and spins are r²SCAN's, and a hybrid too can misplace such a shell. At a charge of −1 the extra electrons spread widely from each of the search's usual starting structures that settled in PBEsol, whose conduction band lies too low. So four distorted starting structures were relaxed again at a k-point where that band lies 0.68 eV higher. None gave a settled structure with those electrons localised in the gap. A DX centre isn't ruled out.", "HSE06 often makes so wide a gap too narrow, by a few tenths of an eV or, in the widest, by over 2 eV, so levels may lie further from one edge or both than is given, and one just inside the true gap may be missed."]}, "run_times": {"this_property": ["Our DFT code, r²SCAN single point (57 atoms, 16 k-points): 16 s on 16 vCPUs (AMD EPYC).", "Our DFT code, HSE06 single point (57 atoms, 2×2×2 k-mesh): 3.5 min on 32 vCPUs (AMD EPYC).", "Our DFT code, r²SCAN single point with band energies (57 atoms, 3×3×3 k-mesh, bands at 4 k-points): 28 s on 16 vCPUs (AMD EPYC).", "Our DFT code, r²SCAN DFPT Γ-point phonons, permittivity and Born charges with their ground state (57 atoms, 16 k-points, further k-points of its own for the field's response): 6.4 min on 16 vCPUs (AMD EPYC).", "pydefect, finite-size charge corrections, 14 runs: 1 to 2 s each on 4 vCPUs (AMD EPYC), summing to 26 s.", "Its runs, timed or not, include those on the perfect crystal, and the semilocal search for the defect's structures."]}}